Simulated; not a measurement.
{"formula": "CaCo6Ga6", "space_group": "Immm", "property": "orbital make-up of the electronic states", "method": {"name": "r²SCAN, with Löwdin's projections of the states", "program": "our DFT code", "known_error": "In our tests on 61 crystals, our DFT code and VASP agreed within 0.05 eV on a centre and 1 point on a share nine times in ten, but another choice of orbitals often changes a share by 10 to 60% of itself, and typically moves a centre by 0.1 eV, or by 0.3 for an early metal's d and 0.7 for a metal's p."}, "notes": ["Our DFT code projects the states on free atoms' orbitals, made orthogonal by Löwdin's method, and our own script averages over energy, so counts and shares are approximate.", "A shell's centre is the mean energy of the middle 80% of its filled states, over all its element's atoms, and its marks are the means around their 10% and 90% points. Its count includes its share of the bonds, so a formally empty shell has one too.", "Energies are from the Fermi level, and states are counted down to −12 eV, or −17 for Ga 4s and Ga 4p. A shell may have gaps between its marks, so its centre is a mean and needn't be a level. Weight in a distant band can pull a mark far out, and the centre too.", "Densities of states are of both spins, and are converged to about 5%, except beside narrow peaks and in dips. Those at the Fermi level are averaged over about 0.1 eV, so beside a steep edge they take in its tail.", "The rest of the states lies in shells that aren't named, such as most elements' outer s, or in no orbital, as between the atoms. Most metals' empty p shells aren't projected on, so their neighbours' counts and shares take in part of that weight.", "The empty d shell of Ca is projected on for the shares, and not for the counts.", "The d shell of Ca is wide enough to take in part of the neighbours' states, so its weight at the Fermi level can be too high.", "The remaining notes are on the crystal's structure and ground state.", "r²SCAN puts the magnetic metals Cr, Fe and Co too low in energy beside many of their compounds, so one that has been made can seem unstable, most of all where that element is among its competing phases.", "r²SCAN can give a metal moments that are too large, or that the real one lacks, and can choose the wrong order."], "caution": "The crystal's structure or ground state is in some doubt; see the notes after the results.", "values": {"filled_shells": {"Co 3d": {"electrons_per_atom": 7.8, "centre_eV": -2.69, "lower_mark_eV": -4.5, "upper_mark_eV": -1.0}, "Ga 4s": {"electrons_per_atom": 1.2, "centre_eV": -6.7, "lower_mark_eV": -10.2, "upper_mark_eV": -2.4}, "Ga 4p": {"electrons_per_atom": 2.4, "centre_eV": -3.75, "lower_mark_eV": -8.4, "upper_mark_eV": -0.7}}, "states_at_the_fermi_level_per_eV_per_atom": 0.42, "mean_states_per_eV_per_atom_in_ranges_from_the_fermi_level": {"−1.5 to 0 eV": 0.62, "−0.3 to 0 eV": 0.4, "0 to 0.3 eV": 0.48, "0 to 1.5 eV": 0.65}, "shares_at_the_fermi_level_percent": {"Co 3d": 62, "Ga 4p": 27, "Ca 3d": 4, "Ga 4s": 3, "the rest": 4}, "states_at_the_fermi_level_per_eV_per_atom_of_its_element": {"Ca 3d": 0.24, "Co 3d": 0.56, "Ga 4s": 0.029, "Ga 4p": 0.24}}, "structure": {"cell": {"a": 4.961, "b": 8.473, "c": 8.56}, "sites": [["Ca", "2a", 0, 0, 0], ["Co", "4h", 0, 0.2587, 0.5], ["Co", "8k", 0.25, 0.25, 0.25], ["Ga", "4g", 0, 0.3439, 0], ["Ga", "4i", 0, 0, 0.3466], ["Ga", "4j", 0.5, 0, 0.1933]], "relaxed_in": "r²SCAN", "starting_structure": "a calculated one from the Alexandria database"}, "ground_state": {"method": "r²SCAN", "program": "our DFT code", "energy_above_hull_meV_per_atom": 12, "magnetic_order": "ferromagnetic", "kind_of_order_is_decided_in_this_method": false}, "notes_on_the_results": {"notes": ["Within 1.5 eV of the Fermi level the density of states, per eV and atom and averaged over about 0.1 eV, is highest (1.07) at +0.75 eV. It stays above half of that from +0.23 to +1.18 eV. Within 1.5 eV of the Fermi level it is lowest (0.31) at the upper end of that range.", "The remaining notes are on the crystal's structure and ground state.", "The magnetic order is undecided, since the lowest states are too close to rank with confidence."]}, "run_times": {"this_property": ["Our DFT code, r²SCAN single point with density of states, 2 runs (13 atoms, 8×8×8 k-mesh, 15×15×15 k-mesh for the density of states, spin-polarised): 3.4 to 4.7 min each on 16 vCPUs (Intel Xeon).", "Of these, the runs added for the analysis of the shells (methods run: r²SCAN) used 74 vCPU-minutes.", "Of these, the runs added for the analysis of the Fermi level (methods run: r²SCAN) used 54 vCPU-minutes.", "A calculation may also rest on runs that weren't added for it."]}}